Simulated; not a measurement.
{"formula": "Tm2GeI2", "space_group": "R-3m", "property": "effective masses", "method": {"name": "r²SCAN+rVV10 without spin–orbit coupling or phonons, as the bare bands' conductivity masses, averaged over each edge's carriers at 300 K", "program": "Our DFT code and BoltzTraP2 26.3.1", "known_error": "We have no test with 4f electrons in the core, and in our tests against HSE06 with spin–orbit coupling, r²SCAN's mean masses were 8% off for the electrons of 12 semiconductors and 13% off for the holes of nine, which were mostly too light."}, "notes": ["A carrier's mass is the harmonic mean over directions.", "The distance to the next band is the least at one k-point, among the states within 0.1 eV of the edge.", "Spin–orbit coupling on its heavy atoms can change the masses markedly.", "Real 4f levels, which are left out, can lie within the gap, and then take the place of a band edge.", "Spin–orbit coupling splits a degenerate valence top, and can make the holes' density-of-states mass lighter.", "Coordinates of k are in the reciprocal axes of the conventional cell.", "The remaining notes are on the crystal's structure and ground state.", "Tm is calculated as trivalent, with its 4f electrons held in the core, so their moment and levels are left out. Its PAW file is pslibrary's, regenerated with an added f projector that was set by agreement with VASP.", "Tm's empty 4f level may really lie below the conduction band, and narrow the gap. Tm is really divalent in salts such as its diiodide, but is held trivalent here. So this crystal may really lie above a mixture that holds Tm²⁺.", "With spin–orbit coupling a gap in r²SCAN+rVV10 is usually too narrow, so it needn't be nearer the real one than the gap without.", "The ground state's values with spin–orbit coupling are our DFT code's without it, plus the changes that VASP finds in r²SCAN, since our DFT code can't add it with our PAW files that hold 4f electrons in the core."], "caution": "The crystal's structure or ground state is in some doubt; see the notes after the results.", "values": {"electron_mass_mₑ": 0.35, "electron_masses_by_direction_mₑ": {"in the ab plane": 0.24, "along c": 9.5}, "electron_density_of_states_mass_mₑ": 1.8, "effective_density_of_conduction_states_at_300_K_per_cm3": 6.2e+19, "conduction_bottom_at": "zone-boundary point k = (0.5, 0, 0.5)", "distance_to_the_next_conduction_band_eV": 2.46, "hole_mass_mₑ": 0.82, "hole_masses_by_direction_mₑ": {"in the ab plane": 0.56, "along c": 9.3}, "hole_density_of_states_mass_mₑ": 1.8, "effective_density_of_valence_states_at_300_K_per_cm3": 6.1e+19, "valence_top_at": "Γ", "distance_to_the_next_valence_band_eV": 0.0}, "structure": {"cell": {"a": 4.147, "c": 31.296}, "sites": [["Tm", "6c", 0, 0, 0.3816], ["Ge", "3a", 0, 0, 0], ["I", "6c", 0, 0, 0.2219]], "relaxed_in": "r²SCAN+rVV10", "starting_structure": "a calculated one, made by putting other elements into a structure from the Materials Project or the Crystallography Open Database and relaxing it with the learned potential PET-OMat"}, "ground_state": {"method": "r²SCAN+rVV10", "program": "our DFT code", "energy_above_hull_meV_per_atom": 0, "magnetic_order_without_4f_moments": "none"}, "notes_on_the_results": {"notes": ["Two bands meet at the valence top, to within 5 meV.", "The remaining notes are on the crystal's structure and ground state.", "Learned potentials relaxed some other structures of this formula and put them higher, and DFT didn't calculate them, so one may still be lower.", "The ground state's band edges weren't searched for again with spin–orbit coupling, so its gap with that may be too wide.", "In r²SCAN+rVV10, a gap as narrow as this crystal's is often half the real one, or less."]}, "run_times": {"this_property": ["Our DFT code, r²SCAN+rVV10 single point with band energies (5 atoms, 169 k-points, bands at 49 k-points): 13 s on 4 vCPUs (Intel Xeon).", "Our DFT code, r²SCAN+rVV10 single point with band energies, 5 runs (5 atoms, 169 k-points): from 8 s (bands at 192 k-points) to 15 s (bands at 320 k-points) on 16 vCPUs (Intel Xeon), summing to 58 s.", "BoltzTraP2, band interpolation and Boltzmann transport (5 atoms, 3 bands, 702 irreducible k-points): 36 s on 4 vCPUs (AMD EPYC).", "Together these used 19 vCPU-minutes."]}}